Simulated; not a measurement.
{"formula": "C16H10I2O2", "space_group": "C2/c", "property": "refractive index and optical absorption", "method": {"name": "r²SCAN+rVV10 by independent particles, moved to HSE06's gap, without excitons, local fields, phonons or spin–orbit coupling", "program": "dft", "known_error": "In our tests on three crystals of molecules or rare-gas atoms the refractive index was 6 to 9% too high, partly because their relaxed cells are denser than the measured ones."}, "notes": ["Local fields, which are strong in a molecule or a molecular ion, would lower the index most along its bonds, and can halve the birefringence, though they hardly changed a carbonate's. If p, d or f levels of I form a band edge, spin–orbit coupling mixes them, which can brighten a weak or forbidden transition, though not one that parity forbids, and can shrink the spread between polarisations.", "The onsets rest on HSE06's gap, which is too narrow in such crystals, and leave out excitons, which lower a real edge and so take back much of that error, or reverse it. In our two tests, that gap lay 0.3 and 0.4 eV above the measured edge of absorption.", "Coordinates of k are in the reciprocal axes of the conventional cell.", "The remaining notes are on the crystal's structure and ground state.", "In a crystal of molecules, the gap in r²SCAN+rVV10 was typically 35 to 45% narrower than by G₀W₀ in our tests."], "caution": "Some of these results are doubtful; see the notes after them.", "values": {"refractive_index_at_long_wavelengths": 1.89, "electronic_permittivity": 3.55, "refractive_index_at_589_nm": 1.96, "refractive_index_at_589_nm_by_polarisation": {"along b": 1.92, "at 16° from c": 1.92, "at 18° from a": 2.04}, "birefringence_at_long_wavelengths": 0.098, "birefringence_at_589_nm": 0.12, "abbe_number": 16, "onset_of_direct_absorption_at_1_per_μm_eV": 3.39, "onset_above_band_gap_eV": 0.22, "onset_of_direct_absorption_at_10_per_μm_eV": 3.89, "direct_absorption_at_589_nm_per_μm": 0, "efficiency_of_an_ideal_solar_cell_0.5_μm_thick_by_direct_absorption_percent": 2.0}, "structure": {"cell": {"a": 14.956, "b": 7.084, "c": 14.028, "beta": 92.09}, "sites": [["C", "8f", 0.0159, 0.0661, 0.2949], ["C", "8f", 0.027, 0.2431, 0.354], ["C", "8f", 0.1181, 0.3116, 0.377], ["C", "8f", 0.1327, 0.4254, 0.4577], ["C", "8f", 0.1889, 0.2702, 0.318], ["C", "8f", 0.2171, 0.4987, 0.4785], ["C", "8f", 0.213, 0.0397, 0.5814], ["C", "8f", 0.2271, 0.1543, 0.6612], ["H", "8f", 0.0783, 0.4535, 0.5046], ["H", "8f", 0.1471, 0.0187, 0.0654], ["H", "8f", 0.1775, 0.1828, 0.2553], ["H", "8f", 0.1722, 0.1863, 0.707], ["H", "8f", 0.2283, 0.4154, 0.0418], ["O", "8f", 0.0401, 0.3191, 0.1172], ["I", "8f", 0.0483, 0.1758, 0.8749]], "relaxed_in": "r²SCAN+rVV10", "starting_structure": "a measured one from the Crystallography Open Database"}, "ground_state": {"method": "r²SCAN+rVV10", "program": "dft", "energy_above_hull_meV_per_atom": 271, "magnetic_order": "none"}, "notes_on_the_results": {"notes": ["Every transition is moved up by 0.85 eV, which makes the least direct gap 3.17 eV, as in HSE06. That is also its band gap.", "The transition across r²SCAN+rVV10's least direct gap, at the zone-boundary point k = (1, 0, 0), is weak: its Kane energy 2|p|²/m is 0.05 eV, as a mean over polarisations. That is summed over the 2 transitions within about 0.03 eV of the lowest. The first transition at that point whose mean Kane energy is 1 eV or more lies 1.26 eV higher.", "Some polarisation reaches 1 per μm at 3.21 eV, and at 3.56 eV all of them do, a spread of 0.36 eV. The first polarisation lies at 36° from a and the last along b, 90° apart.", "Up to 10 eV, the mean ε₂, smoothed by 0.1 eV, has peaks of 3.0 at 4.9 eV and 4.1 at 6.3 eV.", "Sunlight (AM1.5G) offers 1.1 mA/cm² above the band gap of 3.17 eV, of which a film 500 nm thick on a mirror, with no reflection at its front, absorbs 0.8. With only the radiative loss of a perfect absorber with that gap, a film's efficiency would be 2.0%.", "Spin–orbit coupling, which is left out, narrows the least direct gap by 0.09 eV, and may move the onsets by as much.", "The remaining notes are on the crystal's structure and ground state.", "Its volume ends 6% smaller than in the measured structure from which it began. The calculation leaves out thermal and zero-point expansion."]}, "run_times": {"this_property": ["HSE06 single point with band energies (60 atoms, 18 k-points, bands at 4 k-points): 57 s on 32 vCPUs (Intel Xeon).", "r²SCAN+rVV10 single point with independent-particle optics (60 atoms, 24 k-points, 285 bands, k·p interpolation between the k-points): 30 s on 16 vCPUs (AMD EPYC).", "r²SCAN+rVV10 single point with independent-particle optics (60 atoms, 24 k-points, 1 k-point for the optics, 82 empty bands): 23 s on 16 vCPUs (AMD EPYC).", "Together these used 45 vCPU-minutes."]}}